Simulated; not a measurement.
{"material": "Hf on GaSb(001)", "family": "semiconductors under one contact", "design": {"semiconductor": "GaSb", "face": "(001)", "contact": "Hf"}, "name": "Hf on GaSb(001)", "semiconductor": "GaSb", "semiconductor_face": "(001)", "contact": "Hf", "contact_structure": "hcp", "contact_space_group": "P6_3/mmc", "spin": "none, so any magnetic order is left out", "terminating_element": null, "segregated_element": null, "method": "Periodic cells of alternating semiconductor and contact, each with two interfaces and its own orientation of the contact, which takes the strain. The learned potential PET-MAD chose each cell's endings and arrangement. Our DFT code then relaxed all but the semiconductor's middle in r²SCAN (PAW, 480 eV). A barrier joins r²SCAN's Fermi level to the bulk's HSE06 band edges through the electrostatic potential in that middle, with spin–orbit coupling in the valence edge. It and the interface energy are means of the cell's two interfaces. The interface energy is against the bulk semiconductor and the strained contact, whose strain energy is the learned potential's, at the chemical potentials given, and against the pure element for any added atoms. A relaxation has settled once its forces are under 0.12 eV/Å and the next step promises under 0.03 eV, or once they are under 0.35 eV/Å and two steps have gained under 0.03 eV.", "check_against_measurements": {"summary": "The calculated electron barriers were compared with 84 published values, for cleanly laid metals and a few silicides on 16 semiconductors, and their difference between two semiconductors under one contact was 0.42 eV off (root mean square), or 0.38 eV without two partly finished cases. Diamond, SiC, GaN and ZnO were then set aside, as their barriers had been 0.6 to 1.2 eV off in separate checks of changing the contact, and on the other eleven it was 0.30 eV off, against 0.58 eV for predicting none, with barriers that were 0.16 eV too low on average, and nearly 0.4 eV on ZnS, ZnTe and CdTe. The difference between two contacts on one III–V crystal was worse than predicting none, and so was that between two nitrides or other such compounds on Si or Ge. On Ge, counting a later comparison, six of the seven contacts that were calculated under 0.35 eV measure 0.49 to 0.60. The ordered alloys, InAs, GaSb, AlSb, AlP, BP, BAs, BeTe, CdSe, the polar faces of CdS, compound contacts on any of these but Si and Ge, hole barriers, interface energies and the effect of changing the face are unchecked.", "properties": {"electron barrier": {"bar": "missed, with an error in a change of 0.42 eV, against a bar of 0.40 and 1.50 for predicting no change, once two partly finished cases are counted", "least_change_taken_as_resolved": "0.45 eV"}}, "failed": {"a barrier's change between two contacts on one III–V crystal": "an error in a change of 0.22 eV, against a bar of 0.40 and 0.17 for predicting no change", "a barrier's change between two nitrides or other such compounds on Si or Ge": "an error in a change of 0.36 eV, against a bar of 0.40 and 0.26 for predicting no change"}}, "notes": ["every interface is clean and at 0 K; the search lets the outer 3 to 4 Å of each crystal mix, which for a reactive metal can take up most or all of the contact, as that may be only 11 Å thick", "the search is short and can miss the lowest arrangement, and the barriers have no image lowering or band bending", "the k-mesh is shifted to leave out the zone's centre, so states at a band's very edge aren't sampled; a negative barrier means that the Fermi level lies in the band, and its size is rough", "VASP supplied the band edges' small steps from the k-mesh to the true extrema, and the spin–orbit shift"], "caution": "Some of these results are doubtful; see the notes after them.", "electron_barrier_eV": 0.31, "hole_barrier_eV": 0.23, "hse06_band_gap_eV": 0.54, "interface_energy_J_per_m2": -0.01, "values_are": "means over the cells", "cells_without_a_result": 0, "barrier_standard_error_eV": 0.07, "barrier_standard_error_is": "from the 0.14 eV by which such a contact's cells usually scatter", "chemical_potentials_against_the_elements_eV": {"Ga": -0.23, "Sb": -0.23, "Hf": 0.0}, "cells": [{"contact_face": "(10-11)", "contact_strains_percent": [3.9, -1.7], "area_angstrom2": 56.4, "formula": "Ga24Hf34Sb26", "electron_barrier_eV": 0.34, "hole_barrier_eV": 0.2, "interface_energy_J_per_m2": -0.14, "rough_electron_barriers_at_the_semiconductors_upper_and_lower_faces_from_the_field_in_its_middle_eV": [0.41, 0.27], "k_mesh": [6, 4, 1], "largest_force_eV_per_angstrom": 0.11, "relaxation_settled": true, "thickest_mixed_layer_angstrom": 3.1, "contact_atoms": 34, "contact_atoms_over_3.6_angstrom_from_the_semiconductors": 13, "structure_from_the_learned_potential": {"lattice_angstrom": [[4.336, 4.336, 0.0], [-8.672, 4.336, 0.0], [4.264, -1.338, 38.229]], "species": ["Hf", "Hf", "Hf", "Hf", "Hf", "Hf", "Hf", "Sb", "Hf", "Sb", "Hf", "Hf", "Ga", "Ga", "Hf", "Ga", "Sb", "Hf", "Hf", "Sb", "Sb", "Sb", "Ga", "Ga", "Ga", "Sb", "Sb", "Sb", "Ga", "Ga", "Ga", "Sb", "Sb", "Sb", "Ga", "Ga", "Ga", "Sb", "Sb", "Sb", "Ga", "Ga", "Ga", "Sb", "Sb", "Sb", "Ga", "Ga", "Ga", "Sb", "Sb", "Sb", "Ga", "Ga", "Ga", "Sb", "Sb", "Sb", "Ga", "Ga", "Hf", "Sb", "Sb", "Hf", "Hf", "Ga", "Hf", "Hf", "Hf", "Hf", "Hf", "Hf", "Hf", "Hf", "Hf", "Hf", "Hf", "Hf", "Hf", "Hf", "Hf", "Hf", "Hf", "Hf"], "cartesian_positions_angstrom": [[-0.726, 1.244, -17.398], [-6.502, 4.11, -17.366], [-3.765, 2.62, -17.231], [2.164, 2.923, -17.006], [-3.732, 5.832, -16.973], [-0.947, 4.33, -16.805], [-4.243, 8.155, -14.956], [0.238, 2.498, -14.806], [1.71, 5.293, -14.839], [-3.171, 3.936, -14.647], [-5.713, 5.413, -14.694], [-1.586, 6.557, -14.572], [-6.89, 4.034, -12.66], [-4.279, 6.669, -12.586], [-1.367, 3.326, -12.51], [-0.841, 0.642, -12.284], [0.303, 5.664, -12.279], [1.686, 2.534, -12.181], [-4.33, 4.132, -11.733], [-6.624, 4.762, -10.044], [-2.118, 4.622, -10.02], [2.223, 4.159, -9.904], [-4.32, 4.309, -8.553], [-0.001, 4.378, -8.418], [-4.331, 8.6, -8.373], [-4.322, 6.428, -6.904], [-0.005, 2.163, -6.916], [-0.01, 6.542, -6.908], [-2.168, 2.168, -5.366], [-2.168, 6.504, -5.366], [2.168, 2.168, -5.366], [-2.168, 4.336, -3.833], [-6.504, 4.336, -3.833], [2.168, 4.336, -3.833], [4.336, 4.336, -2.3], [0.0, 4.336, -2.3], [-4.336, 4.336, -2.3], [0.0, 2.168, -0.766], [0.0, 6.504, -0.766], [-4.336, 6.504, -0.766], [-2.168, 6.504, 0.766], [2.168, 2.168, 0.766], [-2.168, 2.168, 0.766], [-6.504, 4.336, 2.3], [2.168, 4.336, 2.3], [-2.168, 4.336, 2.3], [0.0, 4.336, 3.833], [-4.336, 4.336, 3.833], [0.0, 0.0, 3.833], [0.0, 6.504, 5.366], [-4.336, 6.504, 5.366], [0.0, 2.168, 5.366], [2.143, 2.184, 6.902], [-2.161, 2.073, 6.941], [-2.155, 6.586, 6.888], [-2.141, 4.37, 8.355], [-6.722, 4.376, 8.461], [2.52, 4.252, 8.536], [0.2, 4.653, 9.692], [-4.342, 4.914, 9.723], [-6.688, 4.543, 11.371], [-4.379, 2.616, 11.337], [-0.76, 1.495, 11.432], [1.787, 3.218, 11.55], [-1.687, 4.279, 11.538], [-4.138, 6.202, 11.936], [1.294, 5.509, 13.522], [-1.89, 6.838, 13.643], [-4.509, 8.421, 13.723], [-3.463, 4.224, 14.059], [-6.157, 5.724, 14.086], [-0.389, 2.935, 14.055], [-3.862, 6.539, 16.13], [1.967, 3.686, 16.064], [-0.911, 5.141, 16.019], [-5.468, 3.836, 16.479], [0.369, 0.983, 16.484], [-2.503, 2.418, 16.411], [-5.995, 6.112, 18.552], [-0.152, 3.236, 18.485], [-3.02, 4.678, 18.448], [-3.232, 7.732, 18.952], [2.611, 4.858, 18.856], [-0.274, 6.321, 18.822]]}, "structure_relaxed_in_r2scan": {"lattice_angstrom": [[4.336, 4.336, 0.0], [-8.672, 4.336, 0.0], [4.294, -1.309, 38.179]], "species": ["Hf", "Hf", "Hf", "Hf", "Hf", "Hf", "Hf", "Sb", "Hf", "Sb", "Hf", "Hf", "Ga", "Ga", "Hf", "Ga", "Sb", "Hf", "Hf", "Sb", "Sb", "Sb", "Ga", "Ga", "Ga", "Sb", "Sb", "Sb", "Ga", "Ga", "Ga", "Sb", "Sb", "Sb", "Ga", "Ga", "Ga", "Sb", "Sb", "Sb", "Ga", "Ga", "Ga", "Sb", "Sb", "Sb", "Ga", "Ga", "Ga", "Sb", "Sb", "Sb", "Ga", "Ga", "Ga", "Sb", "Sb", "Sb", "Ga", "Ga", "Hf", "Sb", "Sb", "Hf", "Hf", "Ga", "Hf", "Hf", "Hf", "Hf", "Hf", "Hf", "Hf", "Hf", "Hf", "Hf", "Hf", "Hf", "Hf", "Hf", "Hf", "Hf", "Hf", "Hf"], "cartesian_positions_angstrom": [[-0.684, 1.244, -17.368], [-6.516, 4.103, -17.368], [-3.762, 2.652, -17.243], [2.174, 2.911, -16.975], [-3.729, 5.806, -16.932], [-0.959, 4.3, -16.794], [-4.247, 8.156, -14.919], [0.232, 2.548, -14.774], [1.781, 5.402, -14.86], [-3.129, 3.966, -14.578], [-5.705, 5.398, -14.671], [-1.55, 6.59, -14.606], [-6.897, 4.012, -12.605], [-4.292, 6.617, -12.566], [-1.421, 3.225, -12.403], [-0.786, 0.578, -12.275], [0.302, 5.594, -12.341], [1.656, 2.551, -12.188], [-4.324, 4.053, -11.687], [-6.634, 4.842, -10.039], [-2.109, 4.803, -10.06], [2.206, 4.187, -9.904], [-4.307, 4.296, -8.58], [-0.01, 4.392, -8.417], [-4.337, 8.611, -8.375], [-4.323, 6.42, -6.915], [-0.005, 2.172, -6.916], [-0.013, 6.551, -6.899], [-2.168, 2.168, -5.366], [-2.168, 6.504, -5.366], [2.168, 2.168, -5.366], [-2.168, 4.336, -3.833], [-6.504, 4.336, -3.833], [2.168, 4.336, -3.833], [4.336, 4.336, -2.3], [0.0, 4.336, -2.3], [-4.336, 4.336, -2.3], [0.0, 2.168, -0.766], [0.0, 6.504, -0.766], [-4.336, 6.504, -0.766], [-2.168, 6.504, 0.766], [2.168, 2.168, 0.766], [-2.168, 2.168, 0.766], [-6.504, 4.336, 2.3], [2.168, 4.336, 2.3], [-2.168, 4.336, 2.3], [0.0, 4.336, 3.833], [-4.336, 4.336, 3.833], [0.0, 0.0, 3.833], [0.0, 6.504, 5.366], [-4.336, 6.504, 5.366], [0.0, 2.168, 5.366], [2.146, 2.188, 6.896], [-2.166, 2.07, 6.946], [-2.152, 6.614, 6.886], [-2.144, 4.387, 8.359], [-6.685, 4.397, 8.471], [2.506, 4.256, 8.542], [0.191, 4.613, 9.706], [-4.316, 4.919, 9.785], [-6.648, 4.54, 11.398], [-4.408, 2.585, 11.335], [-0.782, 1.489, 11.376], [1.725, 3.166, 11.606], [-1.692, 4.202, 11.531], [-4.162, 6.211, 11.987], [1.282, 5.493, 13.518], [-1.876, 6.827, 13.66], [-4.496, 8.451, 13.704], [-3.478, 4.196, 14.076], [-6.17, 5.718, 14.129], [-0.431, 2.912, 14.083], [-3.87, 6.551, 16.133], [1.964, 3.696, 16.036], [-0.929, 5.142, 16.03], [-5.468, 3.843, 16.494], [0.373, 0.969, 16.496], [-2.488, 2.421, 16.422], [-5.984, 6.127, 18.526], [-0.15, 3.254, 18.465], [-3.023, 4.675, 18.439], [-3.184, 7.738, 18.942], [2.63, 4.873, 18.83], [-0.255, 6.331, 18.822]]}}, {"contact_face": "(10-10)", "contact_strains_percent": [1.3, -4.2], "area_angstrom2": 94.0, "formula": "Ga39Hf57Sb40", "electron_barrier_eV": 0.36, "hole_barrier_eV": 0.17, "interface_energy_J_per_m2": 0.09, "k_mesh": [4, 2, 1], "largest_force_eV_per_angstrom": 0.09, "relaxation_settled": true, "thickest_mixed_layer_angstrom": 2.2, "contact_atoms": 57, "contact_atoms_over_3.6_angstrom_from_the_semiconductors": 24, "structure_from_the_learned_potential": {"lattice_angstrom": [[4.336, 4.336, 0.0], [-13.008, 8.672, 0.0], [3.282, -0.505, 36.687]], "species": ["Hf", "Hf", "Hf", "Hf", "Hf", "Hf", "Hf", "Hf", "Hf", "Hf", "Hf", "Hf", "Ga", "Ga", "Sb", "Hf", "Hf", "Hf", "Sb", "Ga", "Sb", "Hf", "Sb", "Ga", "Sb", "Ga", "Ga", "Ga", "Ga", "Ga", "Sb", "Sb", "Sb", "Sb", "Sb", "Ga", "Ga", "Ga", "Ga", "Ga", "Sb", "Sb", "Sb", "Sb", "Sb", "Ga", "Ga", "Ga", "Ga", "Ga", "Sb", "Sb", "Sb", "Sb", "Sb", "Ga", "Ga", "Ga", "Ga", "Ga", "Sb", "Sb", "Sb", "Sb", "Sb", "Ga", "Ga", "Ga", "Ga", "Ga", "Sb", "Sb", "Sb", "Sb", "Sb", "Ga", "Ga", "Ga", "Ga", "Ga", "Sb", "Sb", "Sb", "Sb", "Sb", "Ga", "Ga", "Ga", "Ga", "Hf", "Ga", "Hf", "Sb", "Sb", "Hf", "Hf", "Hf", "Sb", "Sb", "Sb", "Hf", "Hf", "Hf", "Hf", "Hf", "Hf", "Hf", "Hf", "Hf", "Hf", "Hf", "Hf", "Hf", "Hf", "Hf", "Hf", "Hf", "Hf", "Hf", "Hf", "Hf", "Hf", "Hf", "Hf", "Hf", "Hf", "Hf", "Hf", "Hf", "Hf", "Hf", "Hf", "Hf", "Hf", "Hf", "Hf"], "cartesian_positions_angstrom": [[0.191, 3.338, -14.565], [2.338, 5.477, -14.572], [-3.457, 6.92, -14.567], [-7.093, 10.492, -14.524], [-5.617, 4.772, -14.564], [-9.238, 8.354, -14.445], [-8.756, 12.442, -12.792], [-10.946, 10.288, -12.793], [-1.488, 5.3, -12.796], [-5.255, 8.637, -12.793], [-3.65, 3.095, -12.717], [-7.406, 6.565, -12.704], [-0.781, 2.268, -12.234], [-2.247, 7.945, -12.174], [-10.306, 7.019, -11.832], [1.224, 4.589, -11.762], [-4.623, 5.817, -11.781], [-8.348, 9.371, -11.4], [-9.985, 11.622, -10.217], [-6.386, 7.81, -10.229], [-2.668, 4.79, -10.013], [-0.495, 6.748, -10.001], [-6.828, 4.916, -9.844], [-10.952, 9.015, -10.082], [-1.893, 2.026, -9.83], [0.161, 3.944, -9.06], [-8.601, 8.572, -8.708], [-4.783, 8.711, -8.533], [-12.584, 8.527, -8.299], [-4.649, 4.515, -8.14], [0.047, 2.161, -6.94], [-8.738, 6.533, -6.961], [-8.606, 10.664, -6.888], [-0.055, 6.371, -6.996], [-4.347, 6.699, -6.816], [-6.504, 10.84, -5.366], [-2.168, 6.504, -5.366], [-6.504, 6.504, -5.366], [2.168, 2.168, -5.366], [-2.168, 2.168, -5.366], [-10.84, 8.672, -3.833], [-2.168, 8.672, -3.833], [-6.504, 8.672, -3.833], [2.168, 4.336, -3.833], [-2.168, 4.336, -3.833], [-4.336, 8.672, -2.3], [0.0, 4.336, -2.3], [-4.336, 4.336, -2.3], [-8.672, 8.672, -2.3], [4.336, 4.336, -2.3], [-8.672, 6.504, -0.766], [0.0, 6.504, -0.766], [-4.336, 6.504, -0.766], [-8.672, 10.84, -0.766], [0.0, 2.168, -0.766], [-2.168, 6.504, 0.766], [2.168, 2.168, 0.766], [-2.168, 2.168, 0.766], [-6.504, 6.504, 0.766], [-6.504, 10.84, 0.766], [-2.168, 8.672, 2.3], [2.168, 4.336, 2.3], [-2.168, 4.336, 2.3], [-6.504, 8.672, 2.3], [-10.84, 8.672, 2.3], [0.0, 4.336, 3.833], [-8.672, 8.672, 3.833], [4.336, 4.336, 3.833], [-4.336, 4.336, 3.833], [-4.336, 8.672, 3.833], [0.0, 6.504, 5.366], [-8.672, 10.84, 5.366], [0.0, 2.168, 5.366], [-4.336, 6.504, 5.366], [-8.672, 6.504, 5.366], [2.213, 2.129, 6.843], [-6.517, 6.434, 6.952], [-6.508, 10.836, 6.907], [-2.21, 2.332, 6.843], [-2.153, 6.533, 7.026], [1.952, 4.395, 8.127], [-6.304, 8.657, 8.365], [-10.698, 8.683, 8.447], [-2.073, 4.322, 8.617], [-2.434, 8.688, 8.726], [-0.29, 0.776, 9.416], [-4.357, 4.518, 9.994], [0.191, 3.518, 10.019], [-8.563, 8.191, 10.099], [-5.981, 7.474, 10.891], [-8.484, 5.735, 10.974], [-11.348, 9.755, 11.188], [-0.148, 6.359, 11.142], [-9.137, 11.695, 11.272], [-2.027, 8.448, 12.081], [1.664, 4.538, 12.448], [-7.632, 9.57, 12.497], [-4.035, 6.057, 12.717], [-0.491, 2.47, 12.902], [-9.924, 7.63, 12.907], [-4.833, 8.928, 13.529], [-6.989, 6.778, 13.642], [-1.186, 5.402, 13.712], [-3.386, 3.2, 13.681], [-8.272, 12.767, 13.889], [-10.424, 10.614, 13.897], [-5.241, 4.951, 15.377], [-3.055, 7.173, 15.43], [-6.659, 10.711, 15.478], [0.565, 3.542, 15.528], [-1.648, 1.344, 15.5], [-8.818, 8.591, 15.533], [-9.505, 11.523, 16.59], [-0.174, 6.443, 16.473], [-8.094, 5.687, 16.49], [-11.69, 9.342, 16.614], [-2.346, 4.272, 16.461], [-5.93, 7.845, 16.481], [1.655, 4.641, 18.297], [-1.972, 8.232, 18.239], [-9.889, 7.488, 18.292], [-0.521, 2.475, 18.303], [-4.14, 6.057, 18.24], [-7.716, 9.668, 18.287], [-8.443, 12.581, 19.368], [-3.418, 3.187, 19.335], [-7.014, 6.774, 19.359], [-10.614, 10.417, 19.37], [-1.245, 5.352, 19.329], [-4.852, 8.931, 19.356], [-1.585, 1.396, 21.113], [-5.247, 4.963, 21.128], [-8.809, 8.584, 21.126], [0.589, 3.568, 21.116], [-3.076, 7.132, 21.116], [-6.632, 10.749, 21.129]]}, "structure_relaxed_in_r2scan": {"lattice_angstrom": [[4.336, 4.336, 0.0], [-13.008, 8.672, 0.0], [3.251, -0.463, 36.632]], "species": ["Hf", "Hf", "Hf", "Hf", "Hf", "Hf", "Hf", "Hf", "Hf", "Hf", "Hf", "Hf", "Ga", "Ga", "Sb", "Hf", "Hf", "Hf", "Sb", "Ga", "Sb", "Hf", "Sb", "Ga", "Sb", "Ga", "Ga", "Ga", "Ga", "Ga", "Sb", "Sb", "Sb", "Sb", "Sb", "Ga", "Ga", "Ga", "Ga", "Ga", "Sb", "Sb", "Sb", "Sb", "Sb", "Ga", "Ga", "Ga", "Ga", "Ga", "Sb", "Sb", "Sb", "Sb", "Sb", "Ga", "Ga", "Ga", "Ga", "Ga", "Sb", "Sb", "Sb", "Sb", "Sb", "Ga", "Ga", "Ga", "Ga", "Ga", "Sb", "Sb", "Sb", "Sb", "Sb", "Ga", "Ga", "Ga", "Ga", "Ga", "Sb", "Sb", "Sb", "Sb", "Sb", "Ga", "Ga", "Ga", "Ga", "Hf", "Ga", "Hf", "Sb", "Sb", "Hf", "Hf", "Hf", "Sb", "Sb", "Sb", "Hf", "Hf", "Hf", "Hf", "Hf", "Hf", "Hf", "Hf", "Hf", "Hf", "Hf", "Hf", "Hf", "Hf", "Hf", "Hf", "Hf", "Hf", "Hf", "Hf", "Hf", "Hf", "Hf", "Hf", "Hf", "Hf", "Hf", "Hf", "Hf", "Hf", "Hf", "Hf", "Hf", "Hf", "Hf", "Hf"], "cartesian_positions_angstrom": [[0.206, 3.296, -14.578], [2.361, 5.47, -14.576], [-3.412, 6.869, -14.568], [-7.065, 10.449, -14.463], [-5.618, 4.707, -14.56], [-9.225, 8.299, -14.413], [-8.718, 12.455, -12.825], [-10.917, 10.253, -12.868], [-1.423, 5.242, -12.772], [-5.18, 8.59, -12.831], [-3.565, 3.067, -12.656], [-7.375, 6.474, -12.705], [-0.742, 2.235, -12.163], [-2.186, 7.885, -12.13], [-10.239, 6.942, -11.747], [1.263, 4.486, -11.794], [-4.557, 5.765, -11.835], [-8.325, 9.326, -11.462], [-9.912, 11.488, -10.248], [-6.342, 7.74, -10.301], [-2.673, 4.705, -10.003], [-0.52, 6.708, -9.988], [-6.83, 4.91, -9.84], [-11.422, 9.071, -10.374], [-1.927, 1.923, -9.775], [0.134, 3.951, -9.106], [-8.611, 8.614, -8.761], [-4.805, 8.664, -8.535], [-12.496, 8.577, -8.22], [-4.674, 4.501, -8.125], [0.044, 2.21, -6.926], [-8.752, 6.538, -6.991], [-8.622, 10.681, -6.886], [-0.048, 6.367, -6.993], [-4.348, 6.678, -6.814], [-6.504, 10.84, -5.366], [-2.168, 6.504, -5.366], [-6.504, 6.504, -5.366], [2.168, 2.168, -5.366], [-2.168, 2.168, -5.366], [-10.84, 8.672, -3.833], [-2.168, 8.672, -3.833], [-6.504, 8.672, -3.833], [2.168, 4.336, -3.833], [-2.168, 4.336, -3.833], [-4.336, 8.672, -2.3], [0.0, 4.336, -2.3], [-4.336, 4.336, -2.3], [-8.672, 8.672, -2.3], [4.336, 4.336, -2.3], [-8.672, 6.504, -0.766], [0.0, 6.504, -0.766], [-4.336, 6.504, -0.766], [-8.672, 10.84, -0.766], [0.0, 2.168, -0.766], [-2.168, 6.504, 0.766], [2.168, 2.168, 0.766], [-2.168, 2.168, 0.766], [-6.504, 6.504, 0.766], [-6.504, 10.84, 0.766], [-2.168, 8.672, 2.3], [2.168, 4.336, 2.3], [-2.168, 4.336, 2.3], [-6.504, 8.672, 2.3], [-10.84, 8.672, 2.3], [0.0, 4.336, 3.833], [-8.672, 8.672, 3.833], [4.336, 4.336, 3.833], [-4.336, 4.336, 3.833], [-4.336, 8.672, 3.833], [0.0, 6.504, 5.366], [-8.672, 10.84, 5.366], [0.0, 2.168, 5.366], [-4.336, 6.504, 5.366], [-8.672, 6.504, 5.366], [2.213, 2.117, 6.846], [-6.508, 6.466, 6.939], [-6.506, 10.846, 6.915], [-2.216, 2.354, 6.84], [-2.15, 6.552, 7.043], [1.935, 4.399, 8.115], [-6.281, 8.658, 8.385], [-10.656, 8.676, 8.471], [-2.06, 4.333, 8.646], [-2.421, 8.745, 8.733], [-0.255, 0.732, 9.332], [-4.363, 4.52, 10.012], [0.214, 3.428, 9.98], [-8.54, 8.118, 10.126], [-5.978, 7.409, 10.897], [-8.515, 5.641, 10.958], [-11.5, 9.796, 11.249], [-0.169, 6.354, 11.184], [-9.162, 11.645, 11.248], [-2.034, 8.432, 12.145], [1.661, 4.533, 12.393], [-7.568, 9.598, 12.47], [-3.988, 6.01, 12.67], [-0.566, 2.468, 12.889], [-9.918, 7.623, 12.854], [-4.833, 8.893, 13.536], [-7.03, 6.771, 13.644], [-1.24, 5.381, 13.773], [-3.401, 3.176, 13.777], [-8.277, 12.759, 13.881], [-10.429, 10.606, 13.889], [-5.251, 4.966, 15.344], [-3.058, 7.182, 15.425], [-6.626, 10.682, 15.441], [0.564, 3.53, 15.514], [-1.63, 1.335, 15.511], [-8.816, 8.585, 15.5], [-9.497, 11.518, 16.574], [-0.159, 6.429, 16.48], [-8.112, 5.694, 16.494], [-11.701, 9.348, 16.6], [-2.348, 4.27, 16.487], [-5.919, 7.835, 16.469], [1.657, 4.632, 18.319], [-1.973, 8.223, 18.252], [-9.886, 7.494, 18.298], [-0.518, 2.475, 18.314], [-4.156, 6.063, 18.266], [-7.707, 9.67, 18.295], [-8.435, 12.59, 19.322], [-3.416, 3.177, 19.272], [-7.017, 6.768, 19.301], [-10.619, 10.421, 19.312], [-1.254, 5.352, 19.283], [-4.848, 8.924, 19.319], [-1.581, 1.386, 21.066], [-5.256, 4.956, 21.056], [-8.789, 8.583, 21.066], [0.564, 3.571, 21.097], [-3.062, 7.123, 21.102], [-6.626, 10.78, 21.09]]}}, {"contact_face": "(10-11)", "contact_strains_percent": [6.6, -4.2], "area_angstrom2": 75.2, "formula": "Ga32Hf45Sb35", "electron_barrier_eV": 0.24, "hole_barrier_eV": 0.3, "interface_energy_J_per_m2": -0.14, "rough_electron_barriers_at_the_semiconductors_upper_and_lower_faces_from_the_field_in_its_middle_eV": [0.39, 0.09], "k_mesh": [4, 2, 1], "largest_force_eV_per_angstrom": 0.061, "relaxation_settled": true, "thickest_mixed_layer_angstrom": 2.9, "contact_atoms": 45, "contact_atoms_over_3.6_angstrom_from_the_semiconductors": 20, "structure_from_the_learned_potential": {"lattice_angstrom": [[4.336, 4.336, 0.0], [-8.672, 8.672, 0.0], [0.029, 3.873, 38.637]], "species": ["Hf", "Hf", "Hf", "Hf", "Hf", "Hf", "Hf", "Hf", "Sb", "Hf", "Hf", "Hf", "Hf", "Hf", "Hf", "Hf", "Ga", "Sb", "Ga", "Sb", "Ga", "Hf", "Sb", "Hf", "Ga", "Sb", "Sb", "Sb", "Sb", "Ga", "Ga", "Ga", "Ga", "Sb", "Sb", "Sb", "Sb", "Ga", "Ga", "Ga", "Ga", "Sb", "Sb", "Sb", "Sb", "Ga", "Ga", "Ga", "Ga", "Sb", "Sb", "Sb", "Sb", "Ga", "Ga", "Ga", "Ga", "Sb", "Sb", "Sb", "Sb", "Ga", "Ga", "Ga", "Ga", "Sb", "Sb", "Sb", "Sb", "Ga", "Ga", "Ga", "Ga", "Sb", "Sb", "Sb", "Sb", "Ga", "Ga", "Ga", "Hf", "Hf", "Hf", "Sb", "Hf", "Sb", "Sb", "Ga", "Hf", "Hf", "Hf", "Hf", "Hf", "Hf", "Hf", "Hf", "Hf", "Hf", "Hf", "Hf", "Hf", "Hf", "Hf", "Hf", "Hf", "Hf", "Hf", "Hf", "Hf", "Hf", "Hf", "Hf"], "cartesian_positions_angstrom": [[1.274, 3.675, -17.675], [-2.118, 9.133, -17.601], [-0.954, 1.482, -17.616], [-4.175, 6.834, -17.414], [-0.998, 6.08, -17.34], [-3.2, 3.869, -17.291], [-4.379, 11.396, -17.239], [-6.497, 9.202, -17.161], [-0.716, 3.576, -15.518], [-6.509, 6.861, -15.144], [-4.197, 8.94, -15.05], [1.198, 5.927, -15.043], [-0.845, 8.359, -14.988], [2.196, 2.833, -14.816], [-2.584, 5.87, -14.815], [0.079, 0.655, -14.748], [-3.0, 3.694, -13.091], [-4.204, 11.118, -12.886], [-6.572, 9.416, -12.86], [-4.661, 6.536, -12.863], [2.453, 4.815, -12.733], [-0.295, 3.341, -12.717], [-0.65, 6.263, -12.596], [-2.504, 8.585, -12.515], [-2.268, 10.85, -10.854], [-2.114, 3.489, -10.178], [-6.485, 8.978, -10.061], [2.124, 4.887, -10.036], [-2.187, 8.394, -9.726], [-0.067, 4.289, -8.525], [-0.005, 0.091, -8.524], [-4.225, 4.245, -8.45], [-4.401, 8.724, -8.354], [0.021, 2.185, -6.9], [-0.012, 6.435, -6.908], [-4.329, 6.471, -6.932], [-4.35, 10.932, -6.921], [-6.504, 6.504, -5.366], [2.168, 2.168, -5.366], [-2.168, 2.168, -5.366], [-2.168, 6.504, -5.366], [-6.504, 8.672, -3.833], [2.168, 4.336, -3.833], [-2.168, 4.336, -3.833], [-2.168, 8.672, -3.833], [-4.336, 4.336, -2.3], [-4.336, 8.672, -2.3], [0.0, 0.0, -2.3], [0.0, 4.336, -2.3], [-4.336, 6.504, -0.766], [-4.336, 10.84, -0.766], [0.0, 2.168, -0.766], [0.0, 6.504, -0.766], [-2.168, 2.168, 0.766], [-2.168, 6.504, 0.766], [-6.504, 6.504, 0.766], [2.168, 2.168, 0.766], [-2.168, 4.336, 2.3], [-2.168, 8.672, 2.3], [-6.504, 8.672, 2.3], [2.168, 4.336, 2.3], [0.0, 0.0, 3.833], [0.0, 4.336, 3.833], [-4.336, 4.336, 3.833], [-4.336, 8.672, 3.833], [0.0, 2.168, 5.366], [0.0, 6.504, 5.366], [-4.336, 6.504, 5.366], [-4.336, 10.84, 5.366], [-6.479, 6.493, 6.887], [2.134, 2.228, 6.925], [-2.159, 2.131, 6.944], [-2.17, 6.368, 6.89], [-6.444, 8.684, 8.416], [-2.281, 8.616, 8.355], [-1.876, 4.294, 8.504], [1.887, 4.337, 8.524], [-4.381, 12.225, 9.58], [-4.32, 9.76, 9.706], [-0.004, 8.769, 9.655], [-6.563, 8.812, 11.516], [-2.261, 4.271, 11.437], [2.376, 4.53, 11.415], [-0.088, 6.475, 11.582], [-2.197, 8.805, 11.527], [0.1, 2.368, 11.665], [-4.393, 6.626, 11.775], [-4.301, 10.991, 12.034], [-2.137, 6.453, 13.796], [-6.5, 11.079, 13.843], [0.07, 8.637, 13.857], [-8.717, 8.879, 13.883], [1.134, 5.531, 14.18], [-2.165, 10.965, 13.979], [-4.34, 8.812, 14.008], [-1.122, 3.398, 14.233], [-4.254, 6.539, 16.198], [-2.074, 8.684, 16.179], [1.13, 3.337, 16.393], [3.296, 5.512, 16.407], [-6.552, 8.86, 16.381], [-4.384, 11.023, 16.328], [-1.089, 5.592, 16.527], [1.062, 7.737, 16.565], [-4.232, 8.705, 18.612], [-2.067, 10.864, 18.589], [1.226, 5.398, 18.715], [-0.964, 3.279, 18.673], [-6.478, 10.934, 18.971], [-4.327, 13.085, 18.962], [-1.082, 7.756, 18.906], [-3.247, 5.604, 18.927]]}, "structure_relaxed_in_r2scan": {"lattice_angstrom": [[4.336, 4.336, 0.0], [-8.672, 8.672, 0.0], [0.118, 3.871, 38.6]], "species": ["Hf", "Hf", "Hf", "Hf", "Hf", "Hf", "Hf", "Hf", "Sb", "Hf", "Hf", "Hf", "Hf", "Hf", "Hf", "Hf", "Ga", "Sb", "Ga", "Sb", "Ga", "Hf", "Sb", "Hf", "Ga", "Sb", "Sb", "Sb", "Sb", "Ga", "Ga", "Ga", "Ga", "Sb", "Sb", "Sb", "Sb", "Ga", "Ga", "Ga", "Ga", "Sb", "Sb", "Sb", "Sb", "Ga", "Ga", "Ga", "Ga", "Sb", "Sb", "Sb", "Sb", "Ga", "Ga", "Ga", "Ga", "Sb", "Sb", "Sb", "Sb", "Ga", "Ga", "Ga", "Ga", "Sb", "Sb", "Sb", "Sb", "Ga", "Ga", "Ga", "Ga", "Sb", "Sb", "Sb", "Sb", "Ga", "Ga", "Ga", "Hf", "Hf", "Hf", "Sb", "Hf", "Sb", "Sb", "Ga", "Hf", "Hf", "Hf", "Hf", "Hf", "Hf", "Hf", "Hf", "Hf", "Hf", "Hf", "Hf", "Hf", "Hf", "Hf", "Hf", "Hf", "Hf", "Hf", "Hf", "Hf", "Hf", "Hf", "Hf"], "cartesian_positions_angstrom": [[1.23, 3.624, -17.68], [-2.107, 9.067, -17.6], [-1.015, 1.453, -17.608], [-4.225, 6.857, -17.441], [-1.001, 6.067, -17.352], [-3.206, 3.869, -17.329], [-4.394, 11.308, -17.24], [-6.524, 9.143, -17.19], [-0.73, 3.572, -15.508], [-6.6, 6.843, -15.116], [-4.346, 8.981, -15.001], [1.177, 5.954, -15.017], [-0.856, 8.327, -14.973], [2.268, 2.849, -14.822], [-2.575, 5.804, -14.824], [0.108, 0.668, -14.735], [-3.013, 3.708, -13.055], [-4.227, 11.138, -12.817], [-6.67, 9.53, -12.767], [-4.682, 6.458, -12.89], [2.428, 4.839, -12.721], [-0.29, 3.328, -12.716], [-0.696, 6.275, -12.6], [-2.57, 8.58, -12.592], [-2.229, 10.81, -10.812], [-2.068, 3.534, -10.119], [-6.466, 8.946, -10.043], [2.153, 4.959, -10.014], [-2.219, 8.352, -9.767], [-0.024, 4.298, -8.493], [0.001, 0.102, -8.516], [-4.25, 4.255, -8.479], [-4.384, 8.731, -8.338], [0.035, 2.188, -6.879], [-0.012, 6.456, -6.901], [-4.331, 6.467, -6.928], [-4.347, 10.939, -6.912], [-6.504, 6.504, -5.366], [2.168, 2.168, -5.366], [-2.168, 2.168, -5.366], [-2.168, 6.504, -5.366], [-6.504, 8.672, -3.833], [2.168, 4.336, -3.833], [-2.168, 4.336, -3.833], [-2.168, 8.672, -3.833], [-4.336, 4.336, -2.3], [-4.336, 8.672, -2.3], [0.0, 0.0, -2.3], [0.0, 4.336, -2.3], [-4.336, 6.504, -0.766], [-4.336, 10.84, -0.766], [0.0, 2.168, -0.766], [0.0, 6.504, -0.766], [-2.168, 2.168, 0.766], [-2.168, 6.504, 0.766], [-6.504, 6.504, 0.766], [2.168, 2.168, 0.766], [-2.168, 4.336, 2.3], [-2.168, 8.672, 2.3], [-6.504, 8.672, 2.3], [2.168, 4.336, 2.3], [0.0, 0.0, 3.833], [0.0, 4.336, 3.833], [-4.336, 4.336, 3.833], [-4.336, 8.672, 3.833], [0.0, 2.168, 5.366], [0.0, 6.504, 5.366], [-4.336, 6.504, 5.366], [-4.336, 10.84, 5.366], [-6.482, 6.533, 6.884], [2.141, 2.261, 6.933], [-2.155, 2.133, 6.941], [-2.172, 6.349, 6.892], [-6.54, 8.701, 8.441], [-2.256, 8.628, 8.314], [-1.858, 4.28, 8.522], [1.825, 4.36, 8.541], [-4.457, 12.124, 9.555], [-4.33, 9.635, 9.726], [-0.019, 8.654, 9.643], [-6.583, 8.844, 11.544], [-2.355, 4.208, 11.474], [2.404, 4.537, 11.476], [-0.141, 6.356, 11.622], [-2.251, 8.809, 11.531], [0.064, 2.397, 11.629], [-4.397, 6.619, 11.73], [-4.32, 11.026, 12.013], [-2.201, 6.478, 13.795], [-6.49, 11.096, 13.81], [-0.017, 8.659, 13.85], [-8.666, 8.886, 13.888], [1.134, 5.606, 14.238], [-2.17, 10.987, 13.924], [-4.347, 8.828, 13.986], [-1.085, 3.428, 14.247], [-4.264, 6.543, 16.174], [-2.1, 8.725, 16.152], [1.145, 3.358, 16.374], [3.288, 5.554, 16.395], [-6.514, 8.834, 16.396], [-4.335, 11.011, 16.338], [-1.123, 5.655, 16.535], [1.041, 7.817, 16.56], [-4.212, 8.693, 18.578], [-2.054, 10.854, 18.58], [1.251, 5.396, 18.641], [-0.918, 3.256, 18.63], [-6.485, 10.964, 18.999], [-4.318, 13.106, 18.975], [-1.029, 7.72, 18.88], [-3.197, 5.576, 18.915]]}}, {"contact_face": "(10-10)", "contact_strains_percent": [2.7, -2.7], "area_angstrom2": 112.8, "formula": "Ga48Hf69Sb54", "electron_barrier_eV": 0.3, "hole_barrier_eV": 0.23, "interface_energy_J_per_m2": 0.14, "k_mesh": [4, 2, 1], "largest_force_eV_per_angstrom": 0.095, "relaxation_settled": true, "thickest_mixed_layer_angstrom": 2.9, "contact_atoms": 69, "contact_atoms_over_3.6_angstrom_from_the_semiconductors": 32, "structure_from_the_learned_potential": {"lattice_angstrom": [[4.336, 4.336, 0.0], [-13.008, 13.008, 0.0], [4.451, -2.314, 38.72]], "species": ["Hf", "Hf", "Hf", "Hf", "Hf", "Hf", "Hf", "Hf", "Hf", "Hf", "Hf", "Hf", "Hf", "Hf", "Sb", "Hf", "Hf", "Sb", "Hf", "Sb", "Hf", "Ga", "Sb", "Ga", "Sb", "Ga", "Hf", "Ga", "Ga", "Sb", "Ga", "Hf", "Sb", "Sb", "Sb", "Sb", "Sb", "Sb", "Ga", "Ga", "Ga", "Ga", "Ga", "Ga", "Sb", "Sb", "Sb", "Sb", "Sb", "Sb", "Ga", "Ga", "Ga", "Ga", "Ga", "Ga", "Sb", "Sb", "Sb", "Sb", "Sb", "Sb", "Ga", "Ga", "Ga", "Ga", "Ga", "Ga", "Sb", "Sb", "Sb", "Sb", "Sb", "Sb", "Ga", "Ga", "Ga", "Ga", "Ga", "Ga", "Sb", "Sb", "Sb", "Sb", "Sb", "Sb", "Ga", "Ga", "Ga", "Ga", "Ga", "Ga", "Sb", "Sb", "Sb", "Sb", "Sb", "Sb", "Ga", "Ga", "Ga", "Ga", "Ga", "Ga", "Sb", "Sb", "Sb", "Sb", "Sb", "Sb", "Ga", "Ga", "Ga", "Ga", "Ga", "Hf", "Hf", "Ga", "Hf", "Sb", "Sb", "Sb", "Hf", "Hf", "Hf", "Hf", "Sb", "Sb", "Sb", "Hf", "Hf", "Hf", "Hf", "Hf", "Hf", "Hf", "Hf", "Hf", "Hf", "Hf", "Hf", "Hf", "Hf", "Hf", "Hf", "Hf", "Hf", "Hf", "Hf", "Hf", "Hf", "Hf", "Hf", "Hf", "Hf", "Hf", "Hf", "Hf", "Hf", "Hf", "Hf", "Hf", "Hf", "Hf", "Hf", "Hf", "Hf", "Hf", "Hf", "Hf", "Hf"], "cartesian_positions_angstrom": [[-11.645, 14.206, -16.741], [-8.591, 13.555, -16.688], [-3.672, 7.432, -16.584], [-0.474, 6.814, -16.627], [-6.762, 8.082, -16.511], [-1.7, 1.783, -16.664], [-5.569, 13.075, -16.461], [-1.146, 4.245, -14.979], [-7.568, 15.894, -15.032], [-2.967, 10.01, -14.731], [-6.017, 10.51, -14.69], [2.18, 3.539, -14.82], [-4.256, 4.956, -14.592], [-8.947, 11.065, -14.503], [-10.074, 13.724, -14.131], [-1.989, 7.112, -14.028], [1.116, 6.375, -14.021], [-4.866, 7.889, -13.852], [-0.065, 1.31, -13.9], [-4.075, 12.638, -13.821], [-6.976, 13.364, -13.423], [-2.524, 4.669, -12.429], [0.219, 3.893, -12.484], [-1.72, 9.579, -12.354], [-8.634, 16.122, -12.386], [-7.276, 10.829, -12.114], [-4.427, 10.556, -11.8], [-9.932, 10.94, -11.782], [2.488, 5.608, -11.749], [-0.392, 7.238, -11.652], [2.094, 2.133, -11.376], [-3.586, 7.295, -11.285], [-6.593, 8.544, -10.623], [-6.321, 12.883, -10.393], [-10.693, 12.866, -10.028], [-2.315, 5.023, -9.82], [-2.392, 9.56, -9.75], [2.197, 4.17, -9.59], [-8.512, 8.624, -8.602], [-8.463, 12.962, -8.58], [-4.622, 8.484, -8.58], [-0.107, 8.741, -8.407], [-12.835, 12.938, -8.351], [-0.102, 4.447, -8.368], [-8.636, 10.805, -6.99], [-8.615, 15.08, -6.908], [-4.358, 6.52, -6.825], [-4.368, 10.767, -7.008], [-0.005, 2.185, -6.923], [-0.026, 6.584, -6.869], [-2.168, 10.84, -5.366], [-6.504, 10.84, -5.366], [-2.168, 2.168, -5.366], [-2.168, 6.504, -5.366], [-10.84, 10.84, -5.366], [2.168, 2.168, -5.366], [-6.504, 8.672, -3.833], [-6.504, 13.008, -3.833], [-2.168, 4.336, -3.833], [-2.168, 8.672, -3.833], [-10.84, 13.008, -3.833], [2.168, 4.336, -3.833], [-4.336, 4.336, -2.3], [-4.336, 8.672, -2.3], [0.0, 0.0, -2.3], [0.0, 4.336, -2.3], [-8.672, 8.672, -2.3], [-8.672, 13.008, -2.3], [-4.336, 6.504, -0.766], [-4.336, 10.84, -0.766], [0.0, 2.168, -0.766], [0.0, 6.504, -0.766], [-8.672, 10.84, -0.766], [-8.672, 15.176, -0.766], [-2.168, 2.168, 0.766], [-2.168, 6.504, 0.766], [-10.84, 10.84, 0.766], [2.168, 2.168, 0.766], [-6.504, 6.504, 0.766], [-6.504, 10.84, 0.766], [-2.168, 4.336, 2.3], [-2.168, 8.672, 2.3], [-10.84, 13.008, 2.3], [2.168, 4.336, 2.3], [-6.504, 8.672, 2.3], [-6.504, 13.008, 2.3], [0.0, 0.0, 3.833], [0.0, 4.336, 3.833], [-8.672, 8.672, 3.833], [-8.672, 13.008, 3.833], [-4.336, 4.336, 3.833], [-4.336, 8.672, 3.833], [0.0, 2.168, 5.366], [0.0, 6.504, 5.366], [-8.672, 10.84, 5.366], [-8.672, 15.176, 5.366], [-4.336, 6.504, 5.366], [-4.336, 10.84, 5.366], [-10.869, 10.81, 6.893], [2.196, 2.255, 6.847], [-6.505, 6.371, 6.894], [-6.505, 10.891, 6.883], [-2.208, 2.198, 6.912], [-2.15, 6.424, 7.002], [-6.462, 8.628, 8.26], [-10.557, 13.06, 8.353], [2.432, 4.374, 8.366], [-6.569, 13.043, 8.528], [-2.022, 8.605, 8.658], [-2.385, 4.278, 8.685], [0.104, 3.75, 9.388], [-8.592, 8.934, 9.736], [-4.422, 8.411, 9.921], [1.262, 1.715, 10.216], [-8.445, 13.8, 10.36], [-2.534, 6.41, 10.92], [-5.527, 5.979, 11.08], [-8.38, 11.018, 11.021], [-10.913, 12.254, 11.087], [-4.162, 10.973, 11.158], [3.651, 4.389, 11.303], [0.257, 5.449, 11.4], [-3.008, 3.587, 12.527], [0.148, 2.638, 12.624], [-9.799, 14.878, 12.614], [-4.73, 8.645, 12.749], [-6.836, 14.341, 12.944], [-1.72, 8.214, 13.069], [-7.618, 9.423, 13.091], [-3.959, 6.047, 13.762], [-8.896, 12.152, 13.619], [2.16, 4.918, 13.714], [-5.743, 11.674, 13.699], [-2.664, 10.992, 13.816], [-11.925, 12.874, 13.884], [-0.967, 5.452, 13.964], [1.762, 2.381, 15.448], [-1.382, 2.933, 15.448], [-0.042, 7.917, 15.598], [-3.143, 8.484, 15.675], [-9.345, 9.751, 15.596], [-8.171, 14.682, 15.605], [-6.156, 9.143, 15.659], [-10.332, 12.556, 16.512], [-7.198, 11.92, 16.494], [3.903, 4.514, 16.516], [-2.258, 5.708, 16.691], [0.787, 5.116, 16.566], [-5.366, 6.346, 16.611], [-4.107, 11.304, 16.53], [-6.588, 14.393, 18.33], [-7.801, 9.436, 18.315], [-9.732, 15.033, 18.336], [-2.889, 3.243, 18.391], [0.186, 2.644, 18.369], [-1.602, 8.201, 18.397], [-4.69, 8.823, 18.375], [-11.874, 12.85, 19.298], [-8.763, 12.236, 19.268], [2.372, 4.811, 19.346], [-3.818, 6.054, 19.436], [-0.742, 5.422, 19.44], [-2.549, 10.968, 19.359], [-5.645, 11.615, 19.282], [-8.102, 14.694, 21.136], [-9.309, 9.721, 21.101], [1.756, 2.33, 21.15], [-0.106, 7.945, 21.215], [-1.388, 2.948, 21.244], [-3.149, 8.499, 21.231], [-6.249, 9.112, 21.02]]}, "structure_relaxed_in_r2scan": {"lattice_angstrom": [[4.336, 4.336, 0.0], [-13.008, 13.008, 0.0], [4.537, -2.324, 38.765]], "species": ["Hf", "Hf", "Hf", "Hf", "Hf", "Hf", "Hf", "Hf", "Hf", "Hf", "Hf", "Hf", "Hf", "Hf", "Sb", "Hf", "Hf", "Sb", "Hf", "Sb", "Hf", "Ga", "Sb", "Ga", "Sb", "Ga", "Hf", "Ga", "Ga", "Sb", "Ga", "Hf", "Sb", "Sb", "Sb", "Sb", "Sb", "Sb", "Ga", "Ga", "Ga", "Ga", "Ga", "Ga", "Sb", "Sb", "Sb", "Sb", "Sb", "Sb", "Ga", "Ga", "Ga", "Ga", "Ga", "Ga", "Sb", "Sb", "Sb", "Sb", "Sb", "Sb", "Ga", "Ga", "Ga", "Ga", "Ga", "Ga", "Sb", "Sb", "Sb", "Sb", "Sb", "Sb", "Ga", "Ga", "Ga", "Ga", "Ga", "Ga", "Sb", "Sb", "Sb", "Sb", "Sb", "Sb", "Ga", "Ga", "Ga", "Ga", "Ga", "Ga", "Sb", "Sb", "Sb", "Sb", "Sb", "Sb", "Ga", "Ga", "Ga", "Ga", "Ga", "Ga", "Sb", "Sb", "Sb", "Sb", "Sb", "Sb", "Ga", "Ga", "Ga", "Ga", "Ga", "Hf", "Hf", "Ga", "Hf", "Sb", "Sb", "Sb", "Hf", "Hf", "Hf", "Hf", "Sb", "Sb", "Sb", "Hf", "Hf", "Hf", "Hf", "Hf", "Hf", "Hf", "Hf", "Hf", "Hf", "Hf", "Hf", "Hf", "Hf", "Hf", "Hf", "Hf", "Hf", "Hf", "Hf", "Hf", "Hf", "Hf", "Hf", "Hf", "Hf", "Hf", "Hf", "Hf", "Hf", "Hf", "Hf", "Hf", "Hf", "Hf", "Hf", "Hf", "Hf", "Hf", "Hf", "Hf", "Hf"], "cartesian_positions_angstrom": [[-11.766, 14.179, -16.807], [-8.707, 13.581, -16.773], [-3.798, 7.472, -16.535], [-0.526, 6.872, -16.621], [-6.893, 8.133, -16.556], [-1.79, 1.802, -16.723], [-5.767, 13.1, -16.39], [-1.175, 4.212, -15.001], [-7.493, 15.857, -15.115], [-2.897, 10.073, -14.797], [-5.96, 10.489, -14.74], [2.203, 3.491, -14.952], [-4.218, 4.957, -14.511], [-8.867, 11.095, -14.592], [-10.079, 13.725, -14.15], [-2.007, 7.149, -14.051], [1.088, 6.334, -14.04], [-4.83, 7.979, -13.78], [-0.126, 1.262, -14.028], [-4.069, 12.676, -13.86], [-6.939, 13.392, -13.416], [-2.424, 4.699, -12.444], [0.294, 3.753, -12.541], [-1.757, 9.572, -12.373], [-8.646, 16.108, -12.474], [-7.156, 10.849, -12.125], [-4.32, 10.634, -11.817], [-9.838, 10.954, -11.859], [2.498, 5.547, -11.839], [-0.377, 7.251, -11.667], [2.213, 2.256, -11.146], [-3.575, 7.247, -11.247], [-6.522, 8.566, -10.589], [-6.306, 12.946, -10.344], [-10.691, 12.86, -10.072], [-2.338, 4.988, -9.793], [-2.385, 9.574, -9.729], [2.232, 4.354, -9.539], [-8.484, 8.612, -8.588], [-8.466, 12.976, -8.59], [-4.562, 8.451, -8.542], [-0.148, 8.696, -8.398], [-12.785, 12.942, -8.328], [-0.124, 4.406, -8.36], [-8.634, 10.806, -6.99], [-8.622, 15.08, -6.904], [-4.359, 6.464, -6.798], [-4.363, 10.757, -6.997], [0.011, 2.175, -6.904], [-0.032, 6.543, -6.861], [-2.168, 10.84, -5.366], [-6.504, 10.84, -5.366], [-2.168, 2.168, -5.366], [-2.168, 6.504, -5.366], [-10.84, 10.84, -5.366], [2.168, 2.168, -5.366], [-6.504, 8.672, -3.833], [-6.504, 13.008, -3.833], [-2.168, 4.336, -3.833], [-2.168, 8.672, -3.833], [-10.84, 13.008, -3.833], [2.168, 4.336, -3.833], [-4.336, 4.336, -2.3], [-4.336, 8.672, -2.3], [0.0, 0.0, -2.3], [0.0, 4.336, -2.3], [-8.672, 8.672, -2.3], [-8.672, 13.008, -2.3], [-4.336, 6.504, -0.766], [-4.336, 10.84, -0.766], [0.0, 2.168, -0.766], [0.0, 6.504, -0.766], [-8.672, 10.84, -0.766], [-8.672, 15.176, -0.766], [-2.168, 2.168, 0.766], [-2.168, 6.504, 0.766], [-10.84, 10.84, 0.766], [2.168, 2.168, 0.766], [-6.504, 6.504, 0.766], [-6.504, 10.84, 0.766], [-2.168, 4.336, 2.3], [-2.168, 8.672, 2.3], [-10.84, 13.008, 2.3], [2.168, 4.336, 2.3], [-6.504, 8.672, 2.3], [-6.504, 13.008, 2.3], [0.0, 0.0, 3.833], [0.0, 4.336, 3.833], [-8.672, 8.672, 3.833], [-8.672, 13.008, 3.833], [-4.336, 4.336, 3.833], [-4.336, 8.672, 3.833], [0.0, 2.168, 5.366], [0.0, 6.504, 5.366], [-8.672, 10.84, 5.366], [-8.672, 15.176, 5.366], [-4.336, 6.504, 5.366], [-4.336, 10.84, 5.366], [-10.874, 10.824, 6.895], [2.201, 2.248, 6.84], [-6.505, 6.377, 6.888], [-6.51, 10.899, 6.884], [-2.21, 2.196, 6.917], [-2.144, 6.414, 6.999], [-6.438, 8.63, 8.242], [-10.678, 13.063, 8.379], [2.552, 4.372, 8.335], [-6.568, 13.046, 8.523], [-2.004, 8.603, 8.645], [-2.314, 4.288, 8.702], [0.195, 3.81, 9.367], [-8.572, 8.927, 9.715], [-4.396, 8.348, 9.878], [1.287, 1.783, 10.306], [-8.461, 13.66, 10.39], [-2.558, 6.382, 10.97], [-5.547, 5.996, 11.022], [-8.401, 10.97, 11.045], [-10.89, 12.338, 11.145], [-4.195, 10.965, 11.163], [3.674, 4.428, 11.332], [0.262, 5.423, 11.449], [-2.988, 3.566, 12.624], [0.153, 2.638, 12.708], [-9.771, 14.912, 12.624], [-4.761, 8.633, 12.703], [-6.816, 14.336, 12.9], [-1.756, 8.234, 13.034], [-7.598, 9.428, 13.09], [-4.03, 6.046, 13.764], [-8.855, 12.174, 13.646], [2.184, 4.919, 13.766], [-5.721, 11.698, 13.732], [-2.715, 10.997, 13.842], [-11.874, 12.9, 13.925], [-1.021, 5.477, 14.006], [1.779, 2.404, 15.494], [-1.353, 2.957, 15.504], [-0.01, 7.97, 15.57], [-3.125, 8.472, 15.678], [-9.37, 9.781, 15.552], [-8.188, 14.667, 15.584], [-6.108, 9.161, 15.612], [-10.343, 12.572, 16.556], [-7.2, 11.924, 16.525], [3.911, 4.534, 16.554], [-2.24, 5.706, 16.712], [0.779, 5.141, 16.588], [-5.362, 6.338, 16.634], [-4.089, 11.321, 16.561], [-6.574, 14.408, 18.323], [-7.797, 9.442, 18.303], [-9.722, 15.039, 18.357], [-2.89, 3.252, 18.415], [0.191, 2.657, 18.378], [-1.594, 8.192, 18.424], [-4.695, 8.828, 18.347], [-11.875, 12.86, 19.342], [-8.74, 12.245, 19.278], [2.359, 4.809, 19.352], [-3.857, 6.063, 19.425], [-0.752, 5.42, 19.45], [-2.566, 10.954, 19.332], [-5.652, 11.623, 19.224], [-8.09, 14.718, 21.143], [-9.334, 9.726, 21.045], [1.8, 2.382, 21.184], [-0.106, 7.966, 21.192], [-1.364, 2.956, 21.243], [-3.161, 8.505, 21.202], [-6.264, 9.119, 20.955]]}}], "notes_on_the_results": {"notes": ["in cell 4 the two interfaces together are rich in the semiconductor's anions, as the search could choose among a face's endings and add atoms; a real contact with fewer to draw on could have another barrier", "the chemical potentials given are in the middle of the range that the two crystals allow; the search could add or remove atoms at those, as if from a reservoir, and the interface energy includes what that gained; had the two crystals been their only source, with pure elements left over, the same cells would give about 0.1 J/m², or less if those elements reacted in turn", "at electron barriers under 0.20 eV the Fermi level is inside r²SCAN's own conduction band, whose electrons may hold the barrier up", "in all of its cells the two crystals have mixed, so the interface isn't abrupt: the barrier there is that of the mixed layer found, and not of the contact's own crystal and face, and the interface energy includes the heat of that reaction, as far as this thin cell and short search let it go", "the calculated gap is 0.2 to 0.4 eV narrower than the measured one"]}, "run_times": ["structure search with the learned potential PET-MAD, 7 runs (84 to 175 atoms): 422 to 859 s each on 16 vCPUs (AMD EPYC, Intel Xeon).", "r²SCAN relaxation in our DFT code, 3 runs (84 to 136 atoms): 143 to 495 s each on 16 vCPUs (AMD EPYC, Intel Xeon).", "r²SCAN single point in our DFT code (84 atoms): 1,018 s on 16 vCPUs (AMD EPYC).", "r²SCAN single point in our DFT code, 2 runs (112 to 136 atoms): 122 to 210 s each on 16 vCPUs (AMD EPYC).", "r²SCAN relaxation in our DFT code (171 atoms): 748 s on 60 vCPUs (AMD EPYC).", "r²SCAN single point in our DFT code (171 atoms): 245 s on 60 vCPUs (AMD EPYC)."]}